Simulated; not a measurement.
{"formula": "Nb4Ir5Al", "space_group": "P4/mmm", "property": "electric field gradients and quadrupole couplings", "method": {"name": "r²SCAN", "program": "dft", "known_error": "These runs use's own PAW data, which differ from the ground state's."}, "notes": ["The gradients are for atoms at rest. Vzz is the tensor's principal value of largest size. A coupling is the size of eQVzz/h, for the isotope's tabulated quadrupole moment Q (Stone, IAEA, INDC(NDS)-0833, 2021). A site's number counts its element's sites in the structure's order.", "Spin–orbit coupling is left out, which can move the gradients at and beside Ir. In our tests it moved some heavy elements' by next to nothing, and Bi's in Bi₂Se₃ by over half."], "caution": "Some of these results are doubtful; see the notes after them.", "values": {"sites": {"Nb1": {"Vzz_1e21_V_per_m2": -0.53, "asymmetry": 0.0, "isotope": "93Nb", "quadrupole_coupling_size_MHz": 4.07, "highest_NQR_line_MHz": 0.678}, "Nb2": {"Vzz_1e21_V_per_m2": -0.46, "asymmetry": 0.0, "isotope": "93Nb", "quadrupole_coupling_size_MHz": 3.57, "highest_NQR_line_MHz": 0.595}, "Ir1": {"Vzz_1e21_V_per_m2": 7.58, "asymmetry": 0.0, "Vzz_axis": "along c", "isotope": "191Ir", "quadrupole_coupling_size_MHz": 149, "highest_NQR_line_MHz": 74.7}, "Ir2": {"Vzz_1e21_V_per_m2": 5.86, "asymmetry": 0.0, "Vzz_axis": "along c", "isotope": "191Ir", "quadrupole_coupling_size_MHz": 116, "highest_NQR_line_MHz": 57.8}, "Ir3": {"Vzz_1e21_V_per_m2": 7.61, "asymmetry": 0.0, "Vzz_axis": "along c", "isotope": "191Ir", "quadrupole_coupling_size_MHz": 150, "highest_NQR_line_MHz": 75.1}, "Al": {"Vzz_1e21_V_per_m2": -0.33, "asymmetry": 0.0, "isotope": "27Al", "quadrupole_coupling_size_MHz": 1.18, "highest_NQR_line_MHz": 0.355}}}, "structure": {"cell": {"a": 2.88, "c": 18.527}, "sites": [["Nb", "2g", 0, 0, 0.1035], ["Nb", "2g", 0, 0, 0.3114], ["Ir", "1c", 0.5, 0.5, 0], ["Ir", "2h", 0.5, 0.5, 0.2069], ["Ir", "2h", 0.5, 0.5, 0.4146], ["Al", "1b", 0, 0, 0.5]], "relaxed_in": "r²SCAN", "starting_structure": "a calculated one from the Alexandria database"}, "ground_state": {"method": "r²SCAN", "program": "dft", "energy_above_hull_meV_per_atom": 5, "magnetic_order": "none"}, "notes_on_the_results": {"notes": ["At Ir2, a coarser mesh of k-points changes the gradient by 5%.", "By Löwdin's projections in the DFT code, Ir1's d orbitals hold 7.91 electrons, and dxy + dx²−y² − (dxz + dyz)/2 − dz² is 0.00, with z along the axis of Vzz; Ir2's d orbitals hold 7.91 electrons, and dxy + dx²−y² − (dxz + dyz)/2 − dz² is −0.01, with z along the axis of Vzz; Ir3's d orbitals hold 8.05 electrons, and dxy + dx²−y² − (dxz + dyz)/2 − dz² is −0.02, with z along the axis of Vzz. These counts move charge from anions to cations, so they compare only between sites with like neighbours, and to about 0.03 electron. A positive imbalance makes Vzz more positive, but uneven p orbitals, which aren't counted, often outweigh it.", "The gradient at Ir1, Ir2 and Ir3 is less sure than the known error says.", "At Nb1, Nb2 and Al, a coarser mesh of k-points may change the gradient by up to a quarter, or by 0.04 × 10²¹ V/m² where it is small."]}, "run_times": {"this_property": ["r²SCAN single point with electric field gradients (10 atoms, 2,400 k-points): 1.8 min on 4 vCPUs (Intel Xeon).", "r²SCAN single point with electric field gradients on a coarser k-mesh as a check (10 atoms, 1,296 k-points): 92 s on 4 vCPUs (Intel Xeon).", "r²SCAN single point (10 atoms, 576 k-points): 24 s on 4 vCPUs (AMD EPYC).", "Together these used 15 vCPU-minutes."]}}